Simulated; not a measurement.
{"formula": "AgCd2GaS4", "space_group": "I-42m", "property": "point defect", "of": {"defect": "Cd on Ga's site"}, "method": {"name": "HSE06 supercell at one k-point, with the atoms held where r²SCAN left them after a search in PBEsol, and corrected for its size", "program": "VASP 6.6.1, with our DFT code for the band gap and the permittivities, and pydefect 0.10.1 for the correction"}, "notes": ["Charges from +3 to −1 were calculated, in a supercell of 48 atoms whose images lie 10.7 Å apart. There, at one mean-value k-point, away from Γ, VASP relaxed 16 defect structures with PBEsol, and then, with r²SCAN, the best at each charge that the defect held. A relaxation stops, often at its first step in the second functional, once it is predicted to gain under 4 meV more in the first or 8 meV in the second, and that gain is counted. One that runs out of steps may have up to 50 meV left. The size correction (after Kumagai and Oba) uses a static permittivity of 9.0 to 9.2 by axis.", "Only the nearest neighbours are listed, so longer bonds may be left out.", "The remaining notes are on the crystal's structure and ground state.", "r²SCAN puts Cu's and Ag's filled d levels too high, so such a compound's gap is typically 0.6 to 1.1 eV too narrow, and can close."], "caution": "Some of these results are doubtful; see the notes after them.", "values": {"host_band_gap_eV": 2.1, "stable_charges": [0, -1], "transition_levels": [{"charges": "0/-1", "above_valence_band_eV": null, "below_conduction_band_eV": null}]}, "structure": {"cell": {"a": 5.829, "c": 11.036}, "sites": [["Ag", "2a", 0, 0, 0], ["Cd", "4d", 0, 0.5, 0.25], ["Ga", "2b", 0, 0, 0.5], ["S", "8i", 0.2292, 0.2292, 0.3834]], "relaxed_in": "r²SCAN", "starting_structure": "a calculated one from the Alexandria database"}, "ground_state": {"method": "r²SCAN", "program": "our DFT code", "energy_above_hull_meV_per_atom": 1, "magnetic_order": "none"}, "notes_on_the_results": {"notes": ["VASP then ran HSE06 on three of the defect's structures and on the perfect cell, with the atoms held. Those are the states that were stable in r²SCAN or might become so, and the hybrid hasn't tested any other charge. The valence-band top is the perfect cell's highest level, moved by r²SCAN's step from its k-point to the true top, and the gap of 2.1 eV is HSE06's by our DFT code.", "A carrier is widely spread in the hybrid. In so small a cell its exchange with itself and the size correction then make its level too deep, so that isn't settled. In our tests such acceptors came out 0.15 to 0.35 eV deeper than measured.", "As the Fermi level rises through the gap, the defect's charge goes from 0 to −1. (0/−1) isn't settled, and came out 0.36 eV above the valence-band top and 1.74 eV below the conduction-band bottom. No positive state was found to be stable in the gap (though the crossing (+1/0) lies only 0.07 eV inside the valence band).", "Counting from the valence-band top, the study from r²SCAN's energies, in the same gap, has (0/−1) at 0.18 eV.", "At a charge of −1, it has 4 S at 2.52 Å, where Ga had 4 S at 2.29 Å. At a charge of 0, with one unpaired electron, it has 4 S at 2.52 Å, where Ga had 4 S at 2.29 Å.", "At a charge of 0 a carrier has a wide orbital, which in so small a cell gains up to 0.12 eV too much by exchange with itself, so it may be bound that much less.", "Another form of this crystal is 2 meV per atom lower, so this one may be unstable to a distortion that this supercell can't hold."], "on_the_method": {"known_error": "This sort of defect wasn't checked systematically, but donors' levels deeper than 0.1 eV were 0.3 eV from measured ones on average, and anion vacancies' 0.5 eV."}}, "run_times": {"this_property": ["Our DFT code, r²SCAN single point (8 atoms, 75 k-points): 6 s on 4 vCPUs (AMD EPYC).", "Our DFT code, HSE06 single point with band energies (8 atoms, 75 k-points, bands at 2 k-points): 48 s on 16 vCPUs (AMD EPYC).", "Our DFT code, r²SCAN single point with band energies (8 atoms, 5×5×5 k-mesh, bands at 4 k-points): 8 s on 4 vCPUs (AMD EPYC).", "Our DFT code, r²SCAN DFPT Γ-point phonons, permittivity and Born charges with their ground state (8 atoms, 147 k-points, further k-points of its own for the field's response): 43 s on 16 vCPUs (AMD EPYC).", "pydefect, finite-size charge corrections, 18 runs: 2 to 4 s each on 4 vCPUs (AMD EPYC), summing to 41 s.", "Its runs, timed or not, include those on the perfect crystal, and the semilocal search for the defect's structures."]}}